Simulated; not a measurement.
{"formula": "LaY2Sb3", "space_group": "P-3m1", "property": "optical response and colour of a metal", "method": {"name": "r²SCAN+rVV10", "program": "dft", "known_error": "In our tests on 21 metals, its reflectance near 633 nm missed the measured one by 4 percentage points in the median, but by 19 to 28 in copper, TiN and AuAl₂, and in an earlier test by 38 in VN."}, "notes": ["The spectrum is that of independent particles, without local fields or spin–orbit coupling. The free electrons' damping isn't calculated, but taken as 0.1 eV. The transitions between bands are smeared by 0.1 eV, and their lifetimes, which would smooth peaks and dips, are left out.", "A reflectance is a flat surface's at normal incidence, and the colour is that of its mirror reflection in daylight. They and ε are means over polarisations. The film is free-standing and has that mean ε, and the sunlight is AM1.5G. The sphere is far smaller than the wavelength, and a value for a range is a mean over photon energy.", "r²SCAN+rVV10 misplaces the f levels of La, so the transitions from or to them are unreliable.", "The lowest plasmon is taken as the first energy at which ε₁ rises through zero with an ε₂ under 2, or under 5 if that zero is sharp. The strongest peak of energy loss can lie far higher. Over 8 eV ε₁ often grazes zero, so the plasmon can be many eV wide, and another zero could have counted. Its energy hasn't been tested against measurement."], "values": {"unscreened_plasma_energy_of_free_electrons_eV": 1.84, "polarisation_of_plasmon_and_onset": "none, as they are those of the mean ε", "lowest_plasmon_eV": 14.4, "interband_onset_eV": null, "reflectance_percent": {"450 nm": 38, "550 nm": 38, "633 nm": 39, "650 nm": 39}, "permittivity_at_633_nm": {"ε1": 8.8, "ε2": 12}, "interband_ε2": {"0.5 eV": 0.9, "0.75 eV": 3.2, "1 eV": 12, "1.25 eV": 15, "1.5 eV": 13, "2 eV": 11, "3 eV": 11, "5 eV": 9.5}, "colour_CIELAB": {"L*": 68, "a*": 1, "b*": 1, "C*": 1}, "sunlight_absorbed_by_an_opaque_piece_percent": 60, "daylight_through_a_10_nm_film_percent": 36, "width_of_hyperbolic_range_eV": 0.0, "absorption_of_a_small_sphere_in_water_um2_per_um3": {"400 to 700 nm": 12, "700 to 1350 nm": 4.8}, "mean_interband_ε2_from_800_to_2500_nm": 9.4}, "structure": {"cell": {"a": 4.455, "c": 10.909}, "sites": [["La", "1a", 0, 0, 0], ["Y", "2d", "1/3", "2/3", 0.3393], ["Sb", "1b", 0, 0, 0.5], ["Sb", "2d", "1/3", "2/3", 0.8213]], "relaxed_in": "r²SCAN+rVV10", "starting_structure": "a calculated one from the Open Quantum Materials Database"}, "ground_state": {"method": "r²SCAN+rVV10", "program": "dft", "energy_above_hull_meV_per_atom": 7, "magnetic_order": "none"}, "notes_on_the_results": {"notes": ["The mean ε₁ first rises through zero at 0.44 eV, but with an ε₂ of 5.1 that is too damped to count as a plasmon. The lowest zero that is sharp, or has little loss, is the plasmon at 14.40 eV.", "Up to 8 eV, the mean ε₂ of the transitions between bands has a local peak of 15 at 1.2 eV. It is already over 1 at 0.3 eV, the lowest energy that is looked at, so no onset is given. A clear window, in which it stays under 1 just above the plasmon, is looked for only where the plasmon lies under 5 eV.", "The absorption of a small sphere of it in water has no strong, clear peak between 0.5 and 5 eV, but rises to 52 μm² per μm³ by 5 eV. The sphere's plasmon needs ε₁ near −3.5 and a small ε₂."]}, "run_times": {"this_property": ["r²SCAN+rVV10 single point with independent-particle optics (6 atoms, 400 k-points, 113 bands, k·p interpolation between the k-points): 56 s on 4 vCPUs (AMD EPYC)."]}}